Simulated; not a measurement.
{"formula": "BaSr3Sb2O", "space_group": "I4mm", "property": "shifts of the vibrations at Γ with pressure", "method": {"name": "harmonic modes at Γ, from force constants by displacements in r²SCAN+rVV10, in cells with 2% less and more volume, with the shape and atoms relaxed", "program": "The DFT code, with our own scripts for the modes and their slopes", "known_error": "In our tests on 14 insulators without moments, half of 62 measured slopes, all under 10 cm⁻¹ per GPa, were met within 0.4, and nine in ten within 1.1."}, "notes": ["A Grüneisen parameter is −d ln ν/d ln V, and a slope is that times the frequency over the bulk modulus, both at zero pressure and 0 K.", "In our tests, two codes' Grüneisen parameters differed by up to 0.15 for lines above 170 cm⁻¹, and mostly by up to 0.4 for those from 90 to 150, and none under 90 was compared. For a line near 90 cm⁻¹ that pressure softens fast, they were −5.9 and −4.4.", "Polar modes are taken at their transverse frequencies.", "The values leave out spin–orbit coupling.", "The remaining notes are on the crystal's structure and ground state.", "Without spin–orbit coupling, a narrow gap in r²SCAN+rVV10 of a compound of Sb, Te, Hg or Tl can be too wide as well as too narrow.", "With spin–orbit coupling a gap in r²SCAN+rVV10 is usually too narrow, so it needn't be nearer the real one than the gap without."], "structure": {"cell": {"a": 5, "c": 17.686}, "sites": [["Ba", "2a", 0, 0, 0], ["Sr", "2a", 0, 0, 0.3366], ["Sr", "4b", 0, 0.5, 0.1767], ["Sb", "2a", 0, 0, 0.5397], ["Sb", "2a", 0, 0, 0.8085], ["O", "2a", 0, 0, 0.1905]], "relaxed_in": "r²SCAN+rVV10", "starting_structure": "a calculated one, made by putting other elements into a structure from the Materials Project or the Crystallography Open Database and relaxing it with the learned potential PET-OMat"}, "values": {"highest_mode_slope_cm-1_per_GPa": 13.3, "highest_mode_gruneisen_parameter": 1.97, "least_gruneisen_parameter_of_modes_from_50_cm-1": -0.72, "modes": [{"frequency_cm-1": 61, "symmetry": "E", "allowed_in": "Raman and infrared", "gruneisen_parameter": 0.7, "slope_cm-1_per_GPa": 1.0, "kinetic_energy_and_motion": "Ba 45%, Sb 40%"}, {"frequency_cm-1": 87, "symmetry": "A1", "allowed_in": "Raman and infrared", "gruneisen_parameter": 1.2, "slope_cm-1_per_GPa": 2.5, "kinetic_energy_and_motion": "Ba 68%"}, {"frequency_cm-1": 87, "symmetry": "E", "allowed_in": "Raman and infrared", "gruneisen_parameter": 1.1, "slope_cm-1_per_GPa": 2.3, "kinetic_energy_and_motion": "Sr 71%, Sb 18%"}, {"frequency_cm-1": 95, "symmetry": "B1", "allowed_in": "Raman", "gruneisen_parameter": 0.8, "slope_cm-1_per_GPa": 1.9, "kinetic_energy_and_motion": "Sr 100%"}, {"frequency_cm-1": 99, "symmetry": "E", "allowed_in": "Raman and infrared", "gruneisen_parameter": 1.8, "slope_cm-1_per_GPa": 4.3, "kinetic_energy_and_motion": "Sb 54%, Sr 36%"}, {"frequency_cm-1": 103, "symmetry": "E", "allowed_in": "Raman and infrared", "gruneisen_parameter": 1.6, "slope_cm-1_per_GPa": 4.0, "kinetic_energy_and_motion": "Sb 50%, Sr 36%"}, {"frequency_cm-1": 104, "symmetry": "A1", "allowed_in": "Raman and infrared", "gruneisen_parameter": 2.7, "slope_cm-1_per_GPa": 6.8, "kinetic_energy_and_motion": "Sb 56%, Sr 43%"}, {"frequency_cm-1": 126, "symmetry": "A1", "allowed_in": "Raman and infrared", "gruneisen_parameter": 1.2, "slope_cm-1_per_GPa": 3.6, "kinetic_energy_and_motion": "Sb 83%"}, {"frequency_cm-1": 139, "symmetry": "A1", "allowed_in": "Raman and infrared", "gruneisen_parameter": 0.6, "slope_cm-1_per_GPa": 1.9, "kinetic_energy_and_motion": "Sr 81%"}, {"frequency_cm-1": 158, "symmetry": "E", "allowed_in": "Raman and infrared", "gruneisen_parameter": 0.7, "slope_cm-1_per_GPa": 2.5, "kinetic_energy_and_motion": "Sr 97%"}, {"frequency_cm-1": 250, "symmetry": "A1", "allowed_in": "Raman and infrared", "gruneisen_parameter": -0.72, "slope_cm-1_per_GPa": -4.3, "kinetic_energy_and_motion": "O 81%, Sr 15%; stretches Sr–O"}, {"frequency_cm-1": 281, "symmetry": "E", "allowed_in": "Raman and infrared", "gruneisen_parameter": 1.97, "slope_cm-1_per_GPa": 13.3, "kinetic_energy_and_motion": "O 94%; stretches Sr–O"}], "bulk_modulus_GPa": 42, "percent_change_of_axes_for_1_percent_of_volume": {"a": 0.27, "c": 0.46}}, "ground_state": {"method": "r²SCAN+rVV10", "program": "dft", "energy_above_hull_meV_per_atom": 0, "magnetic_order": "none"}, "notes_on_the_results": {"notes": ["A separate calculation of its harmonic spectrum, by frozen waves, found no imaginary mode at its own wavevectors."]}, "run_times": {"this_property": ["r²SCAN+rVV10 relaxation in a fixed cell, 5 runs (7 atoms, 243 k-points): from 8 s (1 step) to 16 s (5 steps) on 16 vCPUs (AMD EPYC), summing to 57 s.", "r²SCAN+rVV10 finite-difference Γ-point phonons with their ground state, 3 runs (7 atoms, 100 k-points): 57 to 63 s each on 16 vCPUs (Intel Xeon), summing to 3.0 min.", "Together these used 63 vCPU-minutes."]}}